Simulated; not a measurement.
{"formula": "SrAg2P2", "space_group": "I4/mmm", "property": "electric field gradients and quadrupole couplings", "method": {"name": "r²SCAN", "program": "dft", "known_error": "In our tests on 74 crystals, 83 quadrupole couplings of various elements lay typically 10% from the measured ones, and within 25% four times in five, though small ones can be far off."}, "notes": ["The gradients are for atoms at rest. Vzz is the tensor's principal value of largest size. A coupling is the size of eQVzz/h, for the isotope's tabulated quadrupole moment Q (Stone, IAEA, INDC(NDS)-0833, 2021)."], "caution": "Some of these results are doubtful; see the notes after them.", "values": {"sites": {"Sr": {"Vzz_1e21_V_per_m2": 0.17, "asymmetry": 0.0, "Vzz_axis": "along c", "isotope": "87Sr", "quadrupole_coupling_size_MHz": 1.22, "highest_NQR_line_MHz": 0.204}, "Ag": {"Vzz_1e21_V_per_m2": -1.69, "asymmetry": 0.0}, "P": {"Vzz_1e21_V_per_m2": 9.95, "asymmetry": 0.0}}}, "structure": {"cell": {"a": 4.326, "c": 10.758}, "sites": [["Sr", "2a", 0, 0, 0], ["Ag", "4d", 0, 0.5, 0.25], ["P", "4e", 0, 0, 0.3938]], "relaxed_in": "r²SCAN", "starting_structure": "a calculated one from the Alexandria database"}, "ground_state": {"method": "r²SCAN", "program": "dft", "energy_above_hull_meV_per_atom": 71, "magnetic_order": "none"}, "notes_on_the_results": {"notes": ["At Ag and P, a coarser mesh of k-points may change the gradient by up to a quarter, or by 0.04 × 10²¹ V/m² where it is small."]}, "run_times": {"this_property": ["r²SCAN single point with electric field gradients, 2 runs (5 atoms): 20 s (1,944 k-points) and 33 s (4,000 k-points) on 4 vCPUs (Intel Xeon)."]}}